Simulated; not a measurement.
{"formula": "HfTiS4", "space_group": "C2/m", "property": "surface energy and band edges", "of": {"face": "(1 0 0)", "termination": "2 S, with HfTi at 1.42 Å beneath it as cut"}, "method": {"name": "r²SCAN+rVV10 on a slab, with HSE06 for the band edges that are marked so", "program": "dft", "known_error": "In our tests on ten faces, ionisation energies were on average 0.4 eV off in HSE06 and 0.8 in r²SCAN, and up to 1.1 and 1.7 too low (MgO), and seven faces' affinities 0.3 and 0.4 eV off on average, and up to 0.9 and 1.2; the surface energy is untested."}, "notes": ["Layers, chains or molecules can stay where the learned potential left them, with forces under the limit, so the outer atoms' moves are unsure.", "The cut breaks no bond between nearest neighbours.", "The slab is bare and stoichiometric. A learned potential (PET-OMat) chose its cut and starting positions, from which r²SCAN+rVV10 relaxed it, with its middle held. A reconstruction may have been missed.", "The values leave out spin–orbit coupling."], "caution": "The crystal's structure or ground state is in some doubt; see the notes after the results.", "values": {"surface_energy_J_per_m2": 0.17, "cleavage_energy_meV_per_A2": 21.1, "ionisation_energy_eV": 6.38, "electron_affinity_eV": 5.82, "ionisation_energy_hse06_eV": 6.66, "electron_affinity_hse06_eV": 5.52, "gap_at_face_eV": 0.56, "tensile_surface_stress_averaged_over_directions_N_per_m": 0.0, "outer_atoms_move_out_from_slab_middle_A": {"S": 0.01}}, "structure": {"cell": {"a": 13.117, "b": 3.528, "c": 6.107, "beta": 117.63}, "sites": [["Hf", "2a", 0, 0, 0], ["Ti", "2d", 0, 0.5, 0.5], ["S", "4i", 0.1209, 0, 0.7768], ["S", "4i", 0.3764, 0, 0.6996]], "relaxed_in": "r²SCAN+rVV10", "starting_structure": "a calculated one from the Alexandria database", "slab": {"atoms": 24, "thickness_A": 23.2, "surface_cell": {"a": 3.53, "b": 6.11, "gamma": 90.0}}}, "ground_state": {"method": "r²SCAN+rVV10", "program": "dft", "energy_above_hull_meV_per_atom": 18, "magnetic_order": "none"}, "notes_on_the_results": {"notes": ["The remaining notes are on the crystal's structure and ground state.", "At its size, the gap in r²SCAN+rVV10 is typically 20 to 40% too narrow, by our tests, and can be under half the real one."]}, "run_times": {"this_property": ["The learned potential PET-OMat, first guess at the structure, which DFT may not use (6 atoms): 7 s on 4 vCPUs (AMD EPYC).", "The learned potential PET-OMat, screening and relaxations of candidate slabs (at most 128 atoms, 14 faces): 2.6 min on 16 vCPUs (Intel Xeon).", "r²SCAN+rVV10 relaxation in a fixed cell, 2 runs (28 k-points, cell with vacuum): 18 s (18 atoms, 5 steps) and 24 s (24 atoms, 2 steps) on 16 vCPUs (Intel Xeon).", "r²SCAN+rVV10 single point, 2 runs (40 k-points, cell with vacuum): 8 s (18 atoms) and 11 s (24 atoms) on 16 vCPUs (Intel Xeon).", "r²SCAN+rVV10 single point, 2 runs: 16 s (18 atoms, 15 k-points, cell with vacuum) and 22 s (6 atoms, 240 k-points) on 4 vCPUs (Intel Xeon).", "r²SCAN+rVV10 single point with band energies (24 atoms, 40 k-points, bands at 28 k-points, cell with vacuum): 22 s on 16 vCPUs (Intel Xeon).", "r²SCAN+rVV10 single point with band energies (6 atoms, 135 k-points, bands at 1 k-point): 9 s on 4 vCPUs (Intel Xeon).", "HSE06 single point with band energies (6 atoms, 135 k-points, bands at 6 k-points): 25 s on 16 vCPUs (AMD EPYC).", "HSE06 single point (18 atoms, 15 k-points, cell with vacuum): 33 s on 16 vCPUs (Intel Xeon).", "Together these used 83 vCPU-minutes."]}}